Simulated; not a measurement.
{"series": "Exchange of OEt in In(OEt)3 with a co-reactant, in the gas", "what_changes": "the co-reactant", "about": "These values are gathered from the members' own records, and the series may have further members that aren't given here. A pair of members is compared in the methods that have both. The methods disagree on it if two put it in opposite orders, each by more than any stated margin, and it's otherwise too close to tell if one is within that margin. Signs are counted likewise. A percentage is null where the mean size is within the margin. Agreement between methods doesn't show that they're right.", "quantities": [{"quantity": "the reaction's enthalpy at 298 K, in kJ/mol", "methods_and_checks": ["Single points, in Gaussian bases, on PBE0-D3(BJ) structures, with shared vibrational and spin–orbit terms. CCSD(T) is in a triple-zeta basis, with MP2's correction to quadruple zeta. A member may never have been made. The check that follows covers only the members that are marked as within it. On 30 measured exchange enthalpies (nearly all the mean, per ligand, of replacing all of a centre's halides, methyls or hydrides with HF or water), ωB97M-V is off by a mean of 5 kJ/mol (11%), and passes the marks that were set beforehand."], "members": [{"member": "HF, which leaves F on the centre and gives H–OEt", "ωB97M-V": -31.1, "PBE0-D3(BJ)": -29.5, "r²SCAN-D4": -32.8, "ωB97M(2)": -27.6, "CCSD(T)": -21.4}, {"member": "NH3, which leaves NH2 on the centre and gives H–OEt", "ωB97M-V": 15.3, "PBE0-D3(BJ)": 14.8, "r²SCAN-D4": 21.9, "ωB97M(2)": 18.7, "CCSD(T)": 17.0}, {"member": "H2O, which leaves OH on the centre and gives H–OEt", "ωB97M-V": 0.9, "PBE0-D3(BJ)": 1.6, "r²SCAN-D4": 2.4, "ωB97M(2)": 2.0, "CCSD(T)": 4.0}, {"member": "H2S, which leaves SH on the centre and gives H–OEt", "ωB97M-V": -61.1, "PBE0-D3(BJ)": -67.4, "r²SCAN-D4": -58.5, "ωB97M(2)": -58.6, "CCSD(T)": -58.2}], "agreement": {"margin": 4.0, "all methods": {"on_each_member's_sign": {"agree": 3, "disagree": 0, "too_close_to_tell": 1}, "on_each_pair's_order": {"agree": 6, "disagree": 0}}, "PBE0-D3(BJ) against ωB97M-V": {"on_each_member's_sign": {"agree": 3, "disagree": 0, "too_close_to_tell": 1}, "on_each_pair's_order": {"agree": 6, "disagree": 0}, "mean_difference": -1.13, "mean_absolute_difference_as_percent_of_the_mean_size": 8.4, "mean_absolute_difference_in_changes_between_members_as_percent_of_their_mean_size": 9.5}, "r²SCAN-D4 against ωB97M-V": {"on_each_member's_sign": {"agree": 3, "disagree": 0, "too_close_to_tell": 1}, "on_each_pair's_order": {"agree": 6, "disagree": 0}, "mean_difference": 2.25, "mean_absolute_difference_as_percent_of_the_mean_size": 11.4, "mean_absolute_difference_in_changes_between_members_as_percent_of_their_mean_size": 10.0}, "ωB97M(2) against ωB97M-V": {"on_each_member's_sign": {"agree": 3, "disagree": 0, "too_close_to_tell": 1}, "on_each_pair's_order": {"agree": 6, "disagree": 0}, "mean_difference": 2.62, "mean_absolute_difference_as_percent_of_the_mean_size": 9.7, "mean_absolute_difference_in_changes_between_members_as_percent_of_their_mean_size": 3.1}, "CCSD(T) against ωB97M-V": {"on_each_member's_sign": {"agree": 3, "disagree": 0, "too_close_to_tell": 1}, "on_each_pair's_order": {"agree": 6, "disagree": 0}, "mean_difference": 4.35, "mean_absolute_difference_as_percent_of_the_mean_size": 16.1, "mean_absolute_difference_in_changes_between_members_as_percent_of_their_mean_size": 9.3}}}, {"quantity": "the saddle point's enthalpy over the separate reactants at 298 K, in kJ/mol", "methods_and_checks": ["Single points, in Gaussian bases, on PBE0-D3(BJ) structures, with shared vibrational and spin–orbit terms. CCSD(T) is in a triple-zeta basis, with MP2's correction to quadruple zeta. A member may never have been made. The check that follows covers only the members that are marked as within it. A check on 9 measured activation energies (of β-hydride elimination from alkyls of B, Al and Ga, and of the decay of SiH4, Si2H6 and GeH4) missed its marks, as only 5 gave a saddle in PBE0. With ωB97M-V added for such saddles, 9 of the same cases give one, and ωB97M-V is off by a mean of 10 kJ/mol (6.3%), and most on Si2H6, whose saddle lies under its products. Its changes between like molecules are 83% off, and too few are clear for a verdict. Any complex of the two reactants isn't calculated here. Where a Lewis acid meets a base such as NH3 or H2O, the barrier from their complex can be higher by 100 kJ/mol or more."], "members": [{"member": "NH3, which leaves NH2 on the centre and gives H–OEt", "note": "The saddle lies below the separate reactants, which first bind to each other. In enthalpy the saddle lies below the separate products, so parting those takes more than this barrier.", "ωB97M-V": -41.7, "PBE0-D3(BJ)": -47.3, "r²SCAN-D4": -48.1, "ωB97M(2)": -37.9, "CCSD(T)": -39.2}, {"member": "H2O, which leaves OH on the centre and gives H–OEt", "note": "The saddle lies below the separate reactants, which first bind to each other. In enthalpy the saddle lies below the separate products, so parting those takes more than this barrier.", "ωB97M-V": -54.5, "PBE0-D3(BJ)": -56.8, "r²SCAN-D4": -62.8, "ωB97M(2)": -51.0, "CCSD(T)": -50.7}, {"member": "H2S, which leaves SH on the centre and gives H–OEt", "note": "The saddle lies below the separate reactants, which first bind to each other.", "ωB97M-V": -42.6, "PBE0-D3(BJ)": -52.1, "r²SCAN-D4": -54.7, "ωB97M(2)": -41.4, "CCSD(T)": -40.6}], "agreement": {"margin": 4.0, "all methods": {"on_each_member's_sign": {"agree": 3, "disagree": 0}, "on_each_pair's_order": {"agree": 2, "disagree": 0, "too_close_to_tell": 1}}, "PBE0-D3(BJ) against ωB97M-V": {"on_each_member's_sign": {"agree": 3, "disagree": 0}, "on_each_pair's_order": {"agree": 2, "disagree": 0, "too_close_to_tell": 1}, "mean_difference": -5.8, "mean_absolute_difference_as_percent_of_the_mean_size": 12.5, "mean_absolute_difference_in_changes_between_members_as_percent_of_their_mean_size": 56.3}, "r²SCAN-D4 against ωB97M-V": {"on_each_member's_sign": {"agree": 3, "disagree": 0}, "on_each_pair's_order": {"agree": 2, "disagree": 0, "too_close_to_tell": 1}, "mean_difference": -8.93, "mean_absolute_difference_as_percent_of_the_mean_size": 19.3, "mean_absolute_difference_in_changes_between_members_as_percent_of_their_mean_size": 44.5}, "ωB97M(2) against ωB97M-V": {"on_each_member's_sign": {"agree": 3, "disagree": 0}, "on_each_pair's_order": {"agree": 2, "disagree": 0, "too_close_to_tell": 1}, "mean_difference": 2.83, "mean_absolute_difference_as_percent_of_the_mean_size": 6.1, "mean_absolute_difference_in_changes_between_members_as_percent_of_their_mean_size": 20.3}, "CCSD(T) against ωB97M-V": {"on_each_member's_sign": {"agree": 3, "disagree": 0}, "on_each_pair's_order": {"agree": 2, "disagree": 0, "too_close_to_tell": 1}, "mean_difference": 2.77, "mean_absolute_difference_as_percent_of_the_mean_size": 6.0, "mean_absolute_difference_in_changes_between_members_as_percent_of_their_mean_size": 14.1}}}]}